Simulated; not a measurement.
{"formula": "YMgPt4Al2", "space_group": "R-3m", "property": "plasma frequency and Fermi velocity", "method": {"name": "r²SCAN", "program": "The DFT code and BoltzTraP2 26.3.1", "known_error": "In our tests on 28 metals, its plasma frequencies missed the measured ones by 13% in the median and were mostly too high, most of all in the magnets Fe and FeSn, at 1.7 and 2.6 times the measured."}, "notes": ["BoltzTraP2 interpolated the bands from 169 irreducible k-points. The sums over the Fermi surface are at 300 K, without spin–orbit coupling. The plasma frequency is Drude's, unscreened. All electrons are taken to have one mean free path λ, which isn't calculated. Correlations that make electrons heavier are left out."], "structure": {"cell": {"a": 4.289, "c": 25.534}, "sites": [["Y", "3a", 0, 0, 0], ["Mg", "3b", 0, 0, 0.5], ["Pt", "6c", 0, 0, 0.1311], ["Pt", "6c", 0, 0, 0.4004], ["Al", "6c", 0, 0, 0.24]], "relaxed_in": "r²SCAN", "starting_structure": "a calculated one from the Alexandria database"}, "values": {"plasma_frequency_eV": 5.11, "rms_fermi_velocity_1e5_m_per_s": 6.31, "resistivity_times_mean_free_path_1e-16_ohm_m2": 13.5, "lowest_plasma_frequency_eV": 3.72, "highest_plasma_frequency_eV": 5.68, "resistivity_times_mean_free_path_along_best_axis_1e-16_ohm_m2": 10.8, "resistivity_times_mean_free_path_along_worst_axis_1e-16_ohm_m2": 26.6}, "ground_state": {"method": "r²SCAN", "program": "dft", "energy_above_hull_meV_per_atom": 84, "magnetic_order": "none"}, "notes_on_the_results": {"notes": ["The plasma frequency is 5.68 eV in the ab plane and 3.72 along c, with a root mean square of 5.11. On their own k-mesh, these sums have 0.42 states per eV and atom at the Fermi level.", "The resistivity times λ is 10.8 × 10⁻¹⁶ Ω m² in the ab plane and 26.6 along c, with a harmonic mean of 13.5."]}, "run_times": {"this_property": ["r²SCAN single point with band energies (8 atoms, 392 k-points, bands at 66 k-points): 20 s on 4 vCPUs (Intel Xeon).", "r²SCAN single point with band energies, 2 runs (8 atoms, 392 k-points): 5 s (bands at 320 k-points) and 6 s (bands at 169 k-points) on 16 vCPUs.", "BoltzTraP2, band interpolation and Boltzmann transport, 2 runs (8 atoms, 4 bands): 10 s (169 irreducible k-points) and 16 s (66 irreducible k-points) on 4 vCPUs (Intel Xeon).", "Together these used 6.0 vCPU-minutes."]}}